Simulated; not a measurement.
{"formula": "CsAuI2Br", "space_group": "I4/mmm", "property": "Bader charges", "method": {"name": "r²SCAN+rVV10, with Bader's analysis of the density", "program": "our DFT code", "known_error": "In our tests on over 100 crystals, our DFT code's and VASP's mean charges of an element differed by 0.01 e in the median, and by about 0.3 e at most, in perchlorates, where our DFT code's match a calculation with all the electrons."}, "notes": ["Sites are numbered by element in the order of the structure's list, and are given only where an element's atoms differ by 0.05 e or more.", "A Bader charge is not an oxidation state: in a salt it's usually smaller, and in an alloy it also counts how the atoms share the space.", "Our own script averages the atoms' charges, and gives any maximum of the density on a bond between two like atoms of a non-metal or metalloid to those atoms.", "The values leave out spin–orbit coupling."], "caution": "The crystal's structure or ground state is in some doubt; see the notes after the results.", "values": {"mean_charges_e": {"Cs": 0.85, "Au": 0.16, "I": -0.27, "Br": -0.47}, "charges_of_unlike_sites_e": {"Au1": 0.11, "Au2": 0.2}, "mean_basin_volumes_Å3": {"Cs": 40.9, "Au": 22.5, "I": 44.4, "Br": 38.0}}, "structure": {"cell": {"a": 8.154, "c": 11.45}, "sites": [["Cs", "4d", 0, 0.5, 0.25], ["Au", "2a", 0, 0, 0], ["Au", "2b", 0, 0, 0.5], ["I", "8h", 0.2324, 0.2324, 0], ["Br", "4e", 0, 0, 0.2854]], "relaxed_in": "r²SCAN+rVV10", "starting_structure": "a calculated one, made by putting other elements into a structure from the Materials Project or the Crystallography Open Database and relaxing it with the learned potential PET-OMat"}, "ground_state": {"method": "r²SCAN+rVV10", "program": "our DFT code", "energy_above_hull_meV_per_atom": 0, "magnetic_order": "none"}, "notes_on_the_results": {"notes": ["The remaining notes are on the crystal's structure and ground state.", "In our tests on compounds of Rh, Ir, Pd, Pt or Au with oxygen or a halogen, so narrow a gap in r²SCAN+rVV10 was typically 45 to 65% narrower than HSE06's, which may itself be too wide."]}, "run_times": {"this_property": ["Our DFT code, r²SCAN+rVV10 single point with Bader charges (10 atoms, 5×5×5 k-mesh): 51 s on 4 vCPUs (Intel Xeon)."]}}